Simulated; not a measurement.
{"formula": "Y4Co2Zn3", "space_group": "P2/m", "property": "magnetic ordering temperature, exchange couplings and magnons", "method": {"name": "r²SCAN linear response, with a classical Monte Carlo", "program": "The DFT code and UppASD 6.0.2"}, "notes": ["The spins are turned slightly, with all the electrons free to relax, and the energy is mapped on E = −Σ J e·e over pairs of unit vectors, so a positive J favours parallel spins.", "The Curie–Weiss temperature is much rougher than an ordering temperature, and can have the wrong sign where couplings compete.", "A coupling's neighbours are the number of such pairs that an atom of its first site has, on average.", "An element's sites are numbered as they come in the structure.", "The remaining notes are on the crystal's structure and ground state.", "r²SCAN puts the magnetic metals Cr, Fe and Co too low in energy beside many of their compounds, so one that has been made can seem unstable, most of all where that element is among its competing phases.", "r²SCAN can give a metal moments that are too large, or that the real one lacks, and can choose the wrong order."], "caution": "Some of these results are doubtful; see the notes after them.", "values": {"curie_temperature_K": 325, "mean_field_temperature_K": 643, "curie_weiss_temperature_K": 643, "model_keeps_the_order": true, "magnon_bandwidth_meV": 1040, "mean_spins_with_what_they_induce_μB": {"Co": 0.69}, "chief_couplings": [{"pair": "Co–Co", "distance_Å": 2.28, "neighbours": 1, "J_meV": 72.5}, {"pair": "Co–Co", "distance_Å": 3.56, "neighbours": 2, "J_meV": 48.5}, {"pair": "Co–Co", "distance_Å": 4.23, "neighbours": 2, "J_meV": -13.7}, {"pair": "Co–Co", "distance_Å": 5.51, "neighbours": 1, "J_meV": 11.3}, {"pair": "Co–Co", "distance_Å": 7.12, "neighbours": 2, "J_meV": 8.4}, {"pair": "Co–Co", "distance_Å": 7.48, "neighbours": 2, "J_meV": -5.2}, {"pair": "Co–Co", "distance_Å": 7.68, "neighbours": 2, "J_meV": 0.9}]}, "structure": {"cell": {"a": 7.076, "b": 3.56, "c": 7.682, "beta": 106.11}, "sites": [["Y", "2m", 0.0797, 0, 0.7188], ["Y", "2m", 0.3895, 0, 0.2098], ["Co", "2n", 0.346, 0.5, 0.9018], ["Zn", "1b", 0, 0.5, 0], ["Zn", "2n", 0.3075, 0.5, 0.5218]], "relaxed_in": "r²SCAN", "starting_structure": "a calculated one from the Open Quantum Materials Database"}, "ground_state": {"method": "r²SCAN", "program": "dft", "energy_above_hull_meV_per_atom": 59, "magnetic_order": "ferromagnetic"}, "notes_on_the_results": {"notes": ["In this calculation it is a metal. The moments on Y1 (0.15 μB) and Y2 (0.23 μB) count as induced, and not as spins. Induced moments are by Hirshfeld's partitioning.", "All of one atom's couplings add up to: Co +166 meV. The model fades them out between 12 and 24 Å, and each sum is of the faded ones, though the chief couplings are given whole.", "In the model this order is stable against every small turn, so no spiral, canting or other order lies lower.", "Moments this small change their size as they turn, which the model leaves out, so the temperatures may be wrong by a factor of two or more.", "The magnons are from linear spin-wave theory without anisotropy, and the stiffness D of ħω = Dq² is 1120 meV Å², the geometric mean of three principal values that run from 790 to 1600. That is an exchange stiffness A of 3.3 pJ/m. But the long waves depend too much on distant couplings for that to be given as a value. The higher magnons would be broadened by the electrons' spin flips. The model holds these small moments at a fixed size, so its magnons may be far off.", "The response is on a k-mesh of 576 points, with a smearing of 0.1 eV.", "A metal's distant couplings converge slowly. In our test on 142 metals of up to 16 atoms, by the force theorem, a k-mesh 1.5 times as fine, with the couplings faded out by 36 Å, changed the mean-field temperature by a median 1%. It changed those stiffnesses and magnon speeds that we would give as values by a median 3%, and one in ten by over 14%, and it reversed the order's stability against small turns in 9 of the metals."]}, "run_times": {"this_property": ["r²SCAN single point (9 atoms, 80 k-points, spin-polarised, light settings): 13 s on 4 vCPUs (AMD EPYC).", "r²SCAN single point with exchange couplings (9 atoms, 576 k-points, spin-polarised): 5.4 min on 8 vCPUs (Intel Xeon).", "UppASD, classical Heisenberg Monte Carlo temperature scan with the model's ground state and spin waves (2 spins and 624 couplings per cell, supercells of some thousands of spins): 4.7 min on 2 vCPUs (AMD EPYC).", "Together these used 54 vCPU-minutes."]}}